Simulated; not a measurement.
{"formula": "C14H10F6N2", "space_group": "P-1", "property": "band gap", "method": {"name": "HSE06, without phonons or spin–orbit coupling, but for the values that name the coupling", "program": "dft", "known_error": "In our tests on crystals of molecules or rare-gas atoms, HSE06's gap was 2 to 4.6 eV narrower than our G₀W₀'s and 3.8 narrower than one measured band gap, though 0.3 above one edge of absorption."}, "notes": ["Coordinates of k are in the reciprocal axes of the conventional cell."], "values": {"band_gap_eV": 4.08, "gap_type": "direct", "valence_top_at": "zone-boundary point k = (0.5, 0, 0.5)", "conduction_bottom_at": "zone-boundary point k = (0.5, 0, 0.5)", "least_direct_gap_eV": 4.08, "band_gap_with_spin_orbit_eV": 4.08}, "structure": {"cell": {"a": 6.441, "b": 9.035, "c": 11.93, "alpha": 84.59, "beta": 78.91, "gamma": 72.32}, "sites": [["C", "2i", 0.0113, 0.4933, 0.3613], ["C", "2i", 0.027, 0.3629, 0.1506], ["C", "2i", 0.0678, 0.2027, 0.4142], ["C", "2i", 0.0645, 0.1357, 0.3001], ["C", "2i", 0.1039, 0.8928, 0.1301], ["C", "2i", 0.1637, 0.3372, 0.3468], ["C", "2i", 0.1748, 0.2579, 0.2308], ["C", "2i", 0.2036, 0.9677, 0.3041], ["C", "2i", 0.2283, 0.0753, 0.4692], ["C", "2i", 0.2282, 0.8605, 0.2276], ["C", "2i", 0.3005, 0.9473, 0.4069], ["C", "2i", 0.3711, 0.3417, 0.3756], ["C", "2i", 0.3879, 0.7014, 0.2311], ["C", "2i", 0.4109, 0.1946, 0.1647], ["H", "2i", 0.0033, 0.1829, 0.8604], ["H", "2i", 0.0997, 0.8469, 0.7193], ["H", "2i", 0.0903, 0.7465, 0.5315], ["H", "2i", 0.002, 0.0127, 0.1232], ["H", "2i", 0.2175, 0.8648, 0.049], ["H", "2i", 0.2719, 0.0874, 0.5502], ["H", "2i", 0.3146, 0.6142, 0.2122], ["H", "2i", 0.4133, 0.8391, 0.432], ["H", "2i", 0.4486, 0.6684, 0.3116], ["H", "2i", 0.4683, 0.3051, 0.8366], ["N", "2i", 0.1076, 0.383, 0.6239], ["N", "2i", 0.4689, 0.6541, 0.5968], ["F", "2i", 0.024, 0.2839, 0.0616], ["F", "2i", 0.0941, 0.4873, 0.1093], ["F", "2i", 0.1818, 0.5847, 0.7955], ["F", "2i", 0.4162, 0.1097, 0.0778], ["F", "2i", 0.4505, 0.8955, 0.769], ["F", "2i", 0.4958, 0.3111, 0.1212]], "relaxed_in": "r²SCAN+rVV10", "starting_structure": "a measured one from the Crystallography Open Database"}, "ground_state": {"method": "r²SCAN+rVV10", "program": "dft", "energy_above_hull_meV_per_atom": 393, "band_gap_eV": 3.18, "magnetic_order": "none"}, "notes_on_the_results": {"notes": ["Spin–orbit coupling doesn't change the gap in r²SCAN on this structure, and so is taken not to change HSE06's.", "The remaining notes are on the crystal's structure and ground state.", "Its volume ends 9% smaller than in the measured structure from which it began. The calculation leaves out thermal and zero-point expansion."]}, "run_times": {"this_property": ["HSE06 single point with band energies (64 atoms, 12 k-points, bands at 6 k-points): 31 s on 32 vCPUs (Intel Xeon).", "r²SCAN single point, 2 runs (64 atoms): 21 s (18 k-points) and 39 s (72 k-points) on 16 vCPUs (Intel Xeon).", "r²SCAN single point with band energies, 2 runs (64 atoms, 18 k-points): 35 s (bands at 87 k-points) and 44 s (bands at 55 k-points) on 16 vCPUs (Intel Xeon).", "r²SCAN+SOC single point with band energies (64 atoms, 18 k-points, with a search for the band edges over many further k-points): 38 s on 16 vCPUs (Intel Xeon).", "Together these used 64 vCPU-minutes.", "Of these, the runs added for a study of the band edges with spin–orbit coupling (methods run: r²SCAN, r²SCAN+SOC) used 47 vCPU-minutes.", "A calculation may also rest on runs that weren't added for it."]}}